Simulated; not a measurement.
{"formula": "Hf2Al3Si2", "space_group": "C2/m", "property": "Bader charges", "method": {"name": "r²SCAN, with Bader's analysis of the density", "program": "our DFT code", "known_error": "In our tests on over 100 crystals, our DFT code's and VASP's mean charges of an element differed by 0.01 e in the median, and by about 0.3 e at most, in perchlorates, where our DFT code's match a calculation with all the electrons."}, "notes": ["Sites are numbered by element in the order of the structure's list, and are given only where an element's atoms differ by 0.05 e or more.", "A Bader charge is not an oxidation state: in a salt it's usually smaller, and in an alloy it also counts how the atoms share the space.", "Our own script averages the atoms' charges, and gives any maximum of the density on a bond between two like atoms of a non-metal or metalloid to those atoms.", "Electrons between the atoms, as in an electride, count as an atom's unless the density has a maximum there.", "The values leave out spin–orbit coupling."], "values": {"mean_charges_e": {"Hf": 1.27, "Al": 0.57, "Si": -2.13}, "charges_of_unlike_sites_e": {"Al1": 0.62, "Al2": 0.55}, "mean_basin_volumes_Å3": {"Hf": 15.1, "Al": 12.8, "Si": 22.8}}, "structure": {"cell": {"a": 9.529, "b": 3.832, "c": 6.305, "beta": 97.31}, "sites": [["Hf", "4i", 0.3788, 0, 0.6743], ["Al", "2a", 0, 0, 0], ["Al", "4i", 0.3048, 0, 0.1322], ["Si", "4i", 0.096, 0, 0.6358]], "relaxed_in": "r²SCAN", "starting_structure": "a calculated one from the Alexandria database"}, "ground_state": {"method": "r²SCAN", "program": "our DFT code", "energy_above_hull_meV_per_atom": 76, "magnetic_order": "none"}, "run_times": {"this_property": ["Our DFT code, r²SCAN single point with Bader charges (7 atoms, 784 k-points): 10 s on 16 vCPUs (AMD EPYC)."]}}